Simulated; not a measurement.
{"film": "amorphous In–Ga–Zn oxide (In:Ga:Zn = 4:2:3)", "defect": "one H in an oxygen vacancy", "method": "Plane-wave PAW DFT in VASP 6.6.1, with the potentials In_d, Ga_d_GW, Zn, O and H, at 450 eV, in a periodic amorphous cell of about 72 metal atoms, made self-consistent at the one k-point (¼, ¼, ¼). Each run begins with a rough one in PBEsol, which in a charged cell gives a BRMIX warning, as it starts from neutral atoms. Every run is a single point at a structure that r²SCAN relaxed in our DFT code, in a cell that a learned potential had quenched. A defect's structure is a minimum from a search about one site. It needn't be the lowest there, nor its charge the stable one. The cell has one defect for about 100 O, and a uniform background cancels any charge. Its O are matched to the perfect film's by the least movement, which also names any vacant site, and a distance from the defect is from the nearest of that site and its H. r²SCAN and LAK are meta-GGAs, and HSE06 is a screened hybrid. A quadrupole coupling, as NMR sees it, is C_Q = eQV_zz/h, where V_zz is the largest principal value in size of the electric field gradient at the nucleus, with the atoms at rest and no spin. η is that tensor's asymmetry, from 0 to 1, and near 1 the sign of C_Q means little. Q is 2.85783 for ²H, −25.58 for ¹⁷O, 772 for ¹¹⁵In, 107 for ⁷¹Ga and 122 for ⁶⁷Zn, in mb (Pyykkö, Mol. Phys. 116, 1328, 2018), the last good to 8%. The cores are frozen, so their polarisation is left out. The atoms described are any H, any hydroxyl's O, the nearest metal to any H on metal and, where electrons are trapped, the nearby metal or pair of metals whose spheres gain most s electrons in r²SCAN. Beside an H, those must also match the metals that hold the electrons in our DFT code. If that leaves no O or no metal, the most changed one is added, which is that within 4 Å whose 1s level the defect moves most, up or down. In, Ga and Zn count as bonded to O within 2.65, 2.35 and 2.5 Å, and to H within 2.45, 2.2 and 2.25, and H to O within 1.3.", "film's_making": "The film is modelled by 6 cubic, periodic and stoichiometric cells of 168 atoms, with no surface and no hydrogen of their own. A learned potential cooled each from a melt, at 10 K/ps from 1,900 to 700 K, at no pressure. 2 more of this film's cells were dropped for beginning to crystallise. r²SCAN relaxed the cells to zero pressure, though a cube keeps a shear stress of about 1 GPa, and aged them: it put a vacancy (neutral, and +2) or a proton at each O, or a hydride beside each metal atom, relaxed, undid that and relaxed again, and kept any form that was over 0.04 eV lower with no O–O or metal–metal bond. A wider search can still find lower ones. A sputtered or ALD film isn't made so, and its structure may differ.", "known_errors": "Against PySCF's r²SCAN with all electrons in 11 small molecules, the gradients at In, Ga and Zn were on average 10 to 12% too small with the usual potentials, and 2 to 4% with semicore ones, which free the next s and p shells. With either they were about 4% too small at O, and 3% too large at H. In four cells of amorphous InGaZnO₄, semicore potentials raised In's by 10%, Ga's by 9% and Zn's by 4%. No value here is corrected for that. In five defects' cells with the usual potentials, a cutoff of 600 eV or four k-points moved an element's in r²SCAN by under 1% on average. No larger cell was tried, and no second code has repeated a film.", "lab_check": "Against seven measured couplings of Zn, Ga and O in crystalline oxides and hydroxides, r²SCAN's median miss was 20%, which misses our bar of 15%, LAK's 20% and HSE06's 18%. r²SCAN's were 20 to 26% too small at three Ga, 43% at the one Zn, and up to 17% too large at three O. With semicore potentials, which we tried afterwards, its median miss was 18%. We found none at In or H, or in a film.", "series": "Quadrupole couplings: single H atoms in oxygen vacancies in amorphous In–Ga–Zn oxide (In:Ga:Zn = 4:2:3)", "cell": {"name": "cell 5, site 151", "atoms_with_no_defect": "In32 Ga16 Zn24 O96", "side_Å": 12.91, "film's_density_g/cm³": 6.04}, "charge": "+1", "hydrogen_is": "H on metal", "metals_about_the_vacant_site_in_the_perfect_film": "In2Zn", "atoms_within_4_Å_of_the_defect_or_described_below,_by_their_numbers_in_this_cell,_xyz_in_Å": "the vacant site: 0.06 0.11 0.10; H 167: 0.00 0.00 0.00; In 30: -1.74 -0.42 -0.52; In 24: 1.12 -0.28 -1.71; Zn 48: 0.96 1.96 0.34; O 160: 2.40 1.03 -0.54; O 158: -0.61 -1.40 -2.15; O 109: -0.55 2.67 -0.42; O 135: -2.51 0.22 1.39; O 83: 2.28 -2.03 -0.03; O 144: 0.35 1.37 -2.71; O 153: -1.10 -2.53 1.61; O 106: 1.41 2.30 2.13; O 104: -2.50 1.00 -1.90; O 90: -0.69 0.68 3.39; Ga 43: -1.18 2.41 -2.17; In 31: 3.48 -0.41 0.68; In 20: -1.93 2.10 2.33; Zn 57: 1.31 0.87 3.53; O 85: -3.23 -1.94 -0.39; In 8: -1.90 -1.17 3.10; O 77: 2.96 -0.23 2.77", "nuclei": [{"nucleus": "²H of atom 167", "is": "an H on metal", "neighbours_(and_how_many_O_each_metal_has)": "In at 1.87 Å (4 O), In at 2.06 Å (4 O), Zn at 2.21 Å (3 O); nearest O at 2.64 and 2.67 Å", "C_Q_MHz": {"r²SCAN": 0.036, "LAK": 0.038, "HSE06": 0.037}, "η": {"r²SCAN": 0.76, "LAK": 0.77, "HSE06": 0.76}}, {"nucleus": "¹⁷O of atom 160", "is": "the most changed O within 4 Å", "neighbours_(and_how_many_O_each_metal_has)": "Zn at 1.93 Å (3 O), Zn at 2.02 Å (4 O), In at 2.17 Å (4 O), In at 2.18 Å (5 O)", "from_the_defect_Å": 2.6, "in_the_perfect_film": "Zn at 1.94 Å (4 O), Zn at 2.06 Å (4 O), In at 2.15 Å (5 O), In at 2.21 Å (5 O)", "moved_from_there_Å": 0.16, "in_the_perfect_film_in_r²SCAN": {"C_Q_MHz": -2.59, "η": 0.59}, "C_Q_MHz": {"r²SCAN": -2.34, "LAK": -2.23, "HSE06": -2.41}, "η": {"r²SCAN": 0.59, "LAK": 0.53, "HSE06": 0.65}}, {"nucleus": "¹¹⁵In of atom 30", "is": "the nearest metal to an H on metal", "neighbours": "O at 2.12, 2.13, 2.15 and 2.22 Å; H at 1.87 Å; nearest metal In at 3.10 Å", "from_the_defect_Å": 1.87, "in_the_perfect_film": "O at 2.02, 2.14, 2.17, 2.18 and 2.23 Å; nearest metal In at 3.10 Å", "moved_from_there_Å": 0.05, "in_the_perfect_film_in_r²SCAN": {"C_Q_MHz": -239, "η": 0.82}, "C_Q_MHz": {"r²SCAN": 159, "LAK": 158, "HSE06": 165}, "η": {"r²SCAN": 0.66, "LAK": 0.67, "HSE06": 0.66}}], "other_atoms_within_4_Å": {"columns": "the atom (and its neighbours), its distance from the defect in Å, C_Q in MHz in the perfect film in r²SCAN, the same here in r²SCAN, LAK and HSE06, and η here in r²SCAN", "rows": ["In 24 (4 O and 1 H, was 5 O) 2.06 -204 160 159 168 0.18", "Zn 48 (3 O and 1 H, was 4 O) 2.07 20.8 53.0 53.8 53.6 0.27", "O 158 (In2Zn2) 2.64 -1.52 1.60 1.49 1.69 0.39", "O 109 (GaZn2) 2.69 4.57 -3.33 -3.10 3.49 0.97", "O 135 (In4) 2.87 2.06 2.45 2.31 2.55 0.17", "O 83 (In3) 3.05 3.81 3.07 2.89 3.17 0.74", "O 144 (InGa2) 3.06 4.92 5.50 5.08 5.74 0.10", "O 153 (InGaZn) 3.19 4.63 4.17 3.89 4.31 0.85", "O 106 (GaZn2) 3.28 4.23 4.48 4.14 4.65 0.29", "O 104 (InGa2) 3.29 3.94 3.83 3.60 3.99 0.46", "O 90 (In3Zn) 3.43 1.98 2.31 2.11 2.41 0.82", "Ga 43 (5 O, was 4 O) 3.45 -19.5 17.5 17.6 18.1 0.91", "In 31 (5 O) 3.51 268 279 275 296 0.67", "In 20 (5 O) 3.59 186 -162 -159 -172 0.59", "Zn 57 (5 O) 3.73 21.0 20.9 21.4 21.1 0.14", "O 85 (InGa2) 3.79 3.82 3.33 3.14 3.48 0.61", "In 8 (6 O) 3.80 -90 -107 -104 -113 0.03", "O 77 (In2GaZn) 3.96 1.86 -1.98 -1.79 -2.11 0.86"]}, "run_times": ["r²SCAN ground state, with core levels and field gradients, in VASP, 2 runs (168 atoms): 551 to 657 s each on 16 vCPUs (AMD EPYC, Intel Xeon).", "LAK ground state, with core levels and field gradients, in VASP (168 atoms): 676 s on 16 vCPUs (Intel Xeon).", "HSE06 ground state, with core levels and field gradients, in VASP (168 atoms): 2,901 s on 16 vCPUs (Intel Xeon)."]}